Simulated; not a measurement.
{"formula": "CoPt6Ga", "space_group": "P4/mmm", "property": "relaxed structure and formation energy", "method": {"name": "r²SCAN", "program": "our DFT code", "known_error": "On magnetic metals in our tests, it missed measured formation enthalpies by 0.08 eV per atom and volumes by 2% on average. Its competing phases and elements may have used any of our builds. Put on one zero, their energies agreed within 0.13 meV per atom in nine of ten, but about one magnetic run in fifty ended in another state."}, "notes": ["A learned potential took the relaxation's first steps, and DFT finished it. No distortion of lower symmetry was looked for, except any that an order of spins or orbitals brings, so the crystal may be unstable against one.", "The values with spin–orbit coupling rest on a further run, with no atom moved and the spins started along c. All the others leave it out. In our tests on six compounds, our DFT code and VASP differed by 0.01 eV per atom on average in the coupling's effect on the formation energy.", "The hull is built from a list of measured and predicted phases of these elements, in the same method. Most of those were relaxed by a learned potential and then loosely by DFT, which in a few left the potential's cell as it was.", "In our tests the cohesive energies of 22 transition metals missed by 0.4 eV per atom on average, and a compound carries its elements' errors in proportion.", "The states at the Fermi level are averaged over about 0.1 eV.", "A label such as Pt1 counts that element's sites, in the structure's order.", "The formation energy is relative to ferromagnetic fcc Co (lower in r²SCAN than its usual form), fcc Pt and α-Ga.", "Our list of phases has no other structure of this formula, so none was compared.", "r²SCAN puts the magnetic metals Cr, Fe and Co too low in energy beside many of their compounds, so one that has been made can seem unstable, most of all where that element is among its competing phases. In our tests, the formation energies of CoSb, Co₂P, Zr₂Co, HfCo₂, FeGe, FeSi and Cr₃Si lay about 0.1 to 0.2 eV per atom above measured ones, but those of Pt's alloys with Cr or Fe (CrPt₃, FePt, FePt₃ and Fe₃Pt) lay about as far below.", "r²SCAN can give a metal moments that are too large, or that the real one lacks, and can choose the wrong order."], "structure": {"cell": {"a": 3.886, "c": 7.807}, "sites": [["Co", "1a", 0, 0, 0], ["Pt", "1c", 0.5, 0.5, 0], ["Pt", "1d", 0.5, 0.5, 0.5], ["Pt", "4i", 0, 0.5, 0.2468], ["Ga", "1b", 0, 0, 0.5]], "relaxed_in": "r²SCAN", "before_relaxation": {"source": "a calculated one from the Alexandria database", "space_group": "P4/mmm", "cell": {"a": 3.915, "c": 7.863}, "sites": [["Co", "1a", 0, 0, 0], ["Pt", "1c", 0.5, 0.5, 0], ["Pt", "1d", 0.5, 0.5, 0.5], ["Pt", "4i", 0, 0.5, 0.2452], ["Ga", "1b", 0, 0, 0.5]]}}, "values": {"formation_energy_eV_per_atom": -0.282, "energy_above_hull_meV_per_atom": 23, "cohesive_energy_eV_per_atom": 5.49, "band_gap_eV": 0.0, "states_at_fermi_level_per_eV_per_atom": 0.76, "unenhanced_sommerfeld_coefficient_mJ_per_K2_per_mol_of_atoms": 1.79, "density_g_per_cm3": 18.3, "volume_Å3_per_atom": 14.74, "magnetic_order": "antiferromagnetic", "kind_of_order_is_decided_in_this_method": true, "net_moment_μB_per_formula_unit": 0.0, "formation_energy_with_spin_orbit_eV_per_atom": -0.259, "band_gap_with_spin_orbit_eV": 0.0, "states_at_fermi_level_with_spin_orbit_per_eV_per_atom": 0.83, "dimensions_of_bonding": 3, "is_polar": false, "nearest_neighbours_Å": {"Co–Pt": 2.74, "Pt–Pt": 2.74, "Pt–Ga": 2.75}, "neighbours": {"Co": "12 Pt (8 at 2.74 and 4 at 2.75 Å) [cuboctahedron]", "Pt1": "8 Pt at 2.74 Å and 4 Co at 2.75 Å [cuboctahedron]", "Pt2": "4 Ga at 2.75 Å and 8 Pt at 2.77 Å [cuboctahedron]", "Pt3": "2 Co at 2.74 Å, 8 Pt (2 at 2.74, 4 at 2.75 and 2 at 2.77 Å) and 2 Ga at 2.77 Å [cuboctahedron]", "Ga": "12 Pt (4 at 2.75 and 8 at 2.77 Å) [cuboctahedron]"}, "shortest_distances_of_other_pairs_Å": {"Co–Co": 3.89, "Ga–Ga": 3.89, "Co–Ga": 3.9}, "lowest_mixture_of_other_formulas": [{"formula": "Pt3Ga", "space_group": "P4/mbm", "share_of_atoms": 0.5, "formation_energy_eV_per_atom": -0.48, "structure_is_from": "the Materials Project"}, {"formula": "Co2Pt7", "space_group": "Fmmm", "share_of_atoms": 0.375, "formation_energy_eV_per_atom": -0.123, "structure_is_by_analogy": true}, {"formula": "CoPt2", "space_group": "I4/mmm", "share_of_atoms": 0.125, "formation_energy_eV_per_atom": -0.152, "structure_is_from": "Alexandria"}], "energy_above_that_mixture_meV_per_atom": 23}, "run_times": {"relaxation_and_ground_state": ["The learned potential PET-OMat, first guess at the structure, which DFT may not use (8 atoms): 12 s on 4 vCPUs (AMD EPYC).", "Our DFT code, r²SCAN single point, 11 runs: from 11 s (8 atoms, 384 k-points, light settings) to 39 s (16 atoms, 196 k-points, spin-polarised, light settings) on 4 vCPUs (AMD EPYC), summing to 4.6 min.", "Our DFT code, r²SCAN single point, 3 runs (16 atoms, spin-polarised): from 18 s (192 k-points, light settings) to 22 s (400 k-points) on 16 vCPUs (AMD EPYC), summing to 59 s.", "Our DFT code, r²SCAN relaxation (8 atoms, 300 k-points, spin-polarised, 4 steps): 11 s on 16 vCPUs (AMD EPYC).", "Our DFT code, r²SCAN single point with band energies (16 atoms, 400 k-points, bands at 99 k-points, spin-polarised): 39 s on 16 vCPUs (AMD EPYC).", "Our DFT code, r²SCAN single point with density of states (16 atoms, 72 k-points, 576-point k-mesh for the density of states, spin-polarised): 20 s on 16 vCPUs (AMD EPYC).", "Our DFT code, r²SCAN+SOC single point with density of states (16 atoms, 72 k-points, 576-point k-mesh for the density of states): 48 s on 16 vCPUs (AMD EPYC).", "Together these used 66 vCPU-minutes."]}}